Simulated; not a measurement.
{"formula": "Ra2InRuO6", "space_group": "Fm-3m", "property": "magnetocrystalline anisotropy and orbital moments", "method": {"name": "r²SCAN with spin–orbit coupling, in the projected form, by second variation", "program": "dft", "known_error": "On insulators with first-row d³ or high-spin d⁵ ions in our tests, it missed the measured anisotropy by up to 0.35 meV per magnetic atom. On eight of those in the DFT code, second variation missed by up to 0.13 meV, which was half of that crystal's measured value, and gave the wrong sign for one with a tiny anisotropy. r²SCAN has no unique form for spins that can tilt. On 60 random magnets with small cells, in the DFT code but with older PAW data and coarser k-meshes, the spin–orbit part in its multicollinear form, which we trust less, differed from the projected form's by a median of 21%, and had the other sign for 6. In the projected form, second variation came within 10% of self-consistent runs for 56 of the 58 of those that had both."}, "notes": ["These values belong to the calculated collinear order, which may well not be the real one, and another order would have others.", "With so heavy an element, second variation can be a third off a self-consistent result.", "With 4d and 5d ions we have set three insulators against measurements, whose sizes are uncertain by a factor of two or three. For SrRu₂O₆ and NaOsO₃ r²SCAN gave the measured easy axis, but a smaller size, by up to about five times, or fifteen with canting left out. For (NH₄)₂ReF₆, with rubidium standing in for its ammonium, it gave about twice the size that a powder's susceptibility suggests, and the other sign.", "The anisotropy is for 0 K, and includes the dipolar energy. We haven't tested the orbital moments against measurements.", "The remaining notes are on the crystal's structure and ground state.", "Nearly all the compounds of Ra from which the hull is built are copies of like elements' compounds, so a missing competing phase is likelier than usual.", "The magnetic orders were compared without spin–orbit coupling, which is strong on Ru, and can change which is lowest.", "r²SCAN can choose the wrong magnetic order, or give one to a crystal that really has none."], "caution": "The crystal's structure or ground state is in some doubt; see the notes after the results.", "structure": {"cell": {"a": 8.313}, "sites": [["Ra", "8c", 0.25, 0.25, 0.25], ["In", "4a", 0, 0, 0], ["Ru", "4b", 0.5, 0.5, 0.5], ["O", "24e", 0.2621, 0, 0]], "relaxed_in": "r²SCAN", "starting_structure": "a guess, made by putting other elements into another crystal's structure, with its cell estimated from like compounds, by learned potentials and a fit to DFT's volumes"}, "values": {"anisotropy_constant_MJ_per_m3": 0.32, "anisotropy_energy_meV_per_magnetic_atom": 0.29, "easy_axis": "c", "direction_is_clear_of_the_known_error": false, "orbital_moments_μB": {"spins along c": {"Ru": -0.013, "O": 0.004}, "spins along a": {"Ru": -0.011, "O": 0.004}}}, "ground_state": {"method": "r²SCAN", "program": "dft", "energy_above_hull_meV_per_atom": 0, "magnetic_order": "antiferromagnetic"}, "notes_on_the_results": {"notes": ["In the calculated order, spins are opposed in 2/3 of the Ru–Ru pairs at 5.88 Å and in none at 8.31 Å. The real crystal's pattern can be another.", "Spin–orbit coupling is added to the collinear state by second variation. In r²SCAN the spin moments within atomic spheres are Ru ±1.56, O ±0.13 μB. Without spin–orbit coupling, and on a rough k-mesh, the gap is about 1.3 eV.", "The easy axis comes out as c. Spins at right angles to it, along a, cost 0.287 meV per magnetic atom more, so K = 0.320 MJ/m³, to within about 0.006 from the k-points and their smearing. In our tests on insulators semilocal functionals have missed by as much as this K, so which direction is easiest is in some doubt. The order has less symmetry than the crystal, and this is for the domain whose spins are reversed by the shortest step along [011] and kept by that along [110].", "In meV per magnetic atom, the energy along a less that along c is made of +0.298 from spin–orbit coupling in second variation and −0.011 from the dipolar fields between the atoms (without a sample's shape). Half the change in each element's spin–orbit energy is Ra +0.168, In +0.003, Ru +0.154, O +0.010. That splits what two elements cause together equally between them, and would add up to the first part if second order were exact.", "Orbital moments are means over a site's atoms, projected on orthogonalised (Löwdin) atomic orbitals, in second variation, and positive where parallel to the atom's spin.", "The dipolar part is summed over the spin density of the run without spin–orbit coupling. It leaves out each atom's field on itself, taking an atom to be all the points that lie nearest to it.", "In its projected form, r²SCAN sees the spin density only along the direction that is being tested, so a tilt of the spins away from that direction has no exchange field.", "The finest k-mesh has 256 points, with a smearing of 0.05 eV. The directions are compared by their free energies at that smearing. The PAW data and the cutoff, of 594 eV, are the defaults of the DFT code.", "The remaining notes are on the crystal's structure and ground state.", "Without a U, the gap in r²SCAN of a compound with moments on an open d shell can be several times too narrow."]}, "run_times": {"this_property": ["r²SCAN single point (20 atoms, 32 k-points, spin-polarised): 14 s on 4 vCPUs (Intel Xeon).", "NumPy and SciPy, dipolar sum over the spin density: 11 s on 4 vCPUs (Intel Xeon).", "r²SCAN single point with force-theorem magnetic anisotropy, continued from the converged state, 2 runs (20 atoms, 32 k-points, spin-polarised): 82 s and 2.5 min (256-point k-mesh for the non-self-consistent bands) on 4 vCPUs (Intel Xeon).", "Together these used 17 vCPU-minutes."]}}